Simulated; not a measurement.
{"formula": "Cs3Bi2Br9", "space_group": "P-3m1", "property": "relaxed structure and ground state", "method": {"name": "r²SCANh", "program": "dft", "in_general": "The crystal is relaxed with density functional theory in a plane-wave PAW code, using r²SCANh, a hybrid of r²SCAN with a tenth of exact exchange, with spin. DFT starts from a learned potential's guess (PET-MAD or PET-OMat) where that lies near the starting structure, and from the starting structure too where the guess goes far. A few collinear magnetic orders are tried wherever a moment survives, and the relaxation keeps the starting symmetry unless such an order lowers it. All this is at 0 K, for perfectly ordered crystals, without zero-point energy, spin–orbit coupling, a Hubbard U or long-range dispersion forces. Here r²SCAN relaxes each crystal first and searches its magnetic orders. r²SCANh then relaxes it again on a coarser k-mesh, and its energy is corrected to the usual mesh by the change that r²SCAN shows between the two. That leaves an error of about 2 meV per atom in an insulator, and up to 20 in a metal. Where both functionals give a crystal no moments and a gap of over 0.15 eV, and r²SCAN shows that the coarser mesh displaces its structure, that is corrected in the same way.", "caveats": ["Spin–orbit coupling, which is left out, may narrow this gap. In our tests on 266 insulators with bismuth, pooled over methods from PBE and r²SCAN to hybrids and G₀W₀, it took 0.45 eV off the gap in the median, and up to 1.7."]}, "values": {"volume_Å3_per_atom": 39.62, "density_g_per_cm3": 4.6, "formation_energy_eV_per_atom": -1.444, "band_gap_eV": 3.38, "least_direct_gap_eV": 3.38, "magnetic_order": "none"}, "structure": {"cell": {"a": 8.032, "c": 9.928}, "sites": [["Cs", "1a", 0, 0, 0], ["Cs", "2d", "1/3", "2/3", 0.3367], ["Bi", "2d", "1/3", "2/3", 0.8102], ["Br", "3e", 0.5, 0, 0], ["Br", "6i", 0.1678, 0.8322, 0.6626]], "relaxed_in": "r²SCANh", "starting_structure": "a measured one from the Crystallography Open Database", "before_relaxation": {"space_group": "P-3m1", "cell": {"a": 7.972, "c": 9.867}, "sites": [["Cs", "1a", 0, 0, 0], ["Cs", "2d", "1/3", "2/3", 0.3331], ["Bi", "2d", "1/3", "2/3", 0.8082], ["Br", "3e", 0.5, 0, 0], ["Br", "6i", 0.1676, 0.8324, 0.6606]]}}, "measured": ["Measured at an unlisted temperature: a = 7.972 Å and c = 9.867 Å (Lazarini, Acta Crystallographica B 33, 2961, 1977; COD 2106376). The relaxed volume is 2.1% larger. In the measured cell, the relaxed fractional coordinates put every atom within 0.04 Å of its measured place."], "notes_on_the_results": {"notes": ["Relaxed Cs₃Bi₂Br₉: space group P-3m1, 14 atoms in the primitive cell, 39.62 Å³ per atom, 4.60 g/cm³", "Neighbours: Cs1 has 12 Br (6 at 4.02 and 6 at 4.08 Å) [CsBr₁₂ cuboctahedron]. Cs2 has 12 Br (3 at 3.97, 6 at 4.02 and 3 at 4.07 Å) [CsBr₁₂ cuboctahedron]. Bi has 6 Br (3 at 2.73 and 3 at 2.99 Å) [BiBr₆ octahedron, angles 84 to 94°]. Br1 has 2 Bi at 2.99 Å (180° apart) and 4 Cs (2 at 4.02 and 2 at 4.07 Å). Br2 has 1 Bi at 2.73 Å and 4 Cs (1 at 3.97, 2 at 4.02 and 1 at 4.08 Å).", "Formation energy: −1.444 eV per atom, from bcc Cs (space group Im-3m), rhombohedral Bi (space group R-3m) and solid Br₂ (space group Cmce).", "Magnetism: no moments.", "r²SCAN had relaxed the crystal to 39.74 Å³ per atom.", "Band gap (r²SCANh): 3.38 eV, direct, at Γ. Spin–orbit coupling, which is left out, may narrow this gap. In our tests on 266 insulators with bismuth, pooled over methods from PBE and r²SCAN to hybrids and G₀W₀, it took 0.45 eV off the gap in the median, and up to 1.7. On this structure r²SCAN's gap is 2.89 eV, and direct."]}, "run_times": {"this_calculation": ["r²SCAN single point, 3 runs (14 atoms): from 7 s (18 k-points) to 12 s (100 k-points) on 4 vCPUs (AMD EPYC), summing to 29 s.", "r²SCAN relaxation (14 atoms, 18 k-points, 6 steps): 12 s on 4 vCPUs (AMD EPYC).", "r²SCAN relaxation (14 atoms, 100 k-points, 2 steps): 10 s on 16 vCPUs (Intel Xeon).", "r²SCANh relaxation (14 atoms, 18 k-points, 5 steps): 90 s on 16 vCPUs (AMD EPYC).", "r²SCAN single point with band energies (14 atoms, 18 k-points, bands at 50 k-points): 19 s on 16 vCPUs (AMD EPYC).", "r²SCAN single point with band energies (14 atoms, 18 k-points, bands at 5 k-points): 6 s on 4 vCPUs (AMD EPYC).", "r²SCANh single point with band energies (14 atoms, 18 k-points, bands at 1 k-point): 33 s on 16 vCPUs (AMD EPYC).", "Together these used 44 vCPU-minutes."]}}